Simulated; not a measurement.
{"material": "ZrO2 with Ga on 12.5% of the cation sites and compensating vacancies on 3.12% of the O sites, as a (111) film at -2% biaxial strain", "series": ["ZrO2 with 2n Ga on cation sites and n anion vacancies, in a cell of 32 formula units, as a (111) film at -2% strain: the number n changes", "Fluorite oxides with 4 Ga on cation sites and 2 anion vacancies, in a cell of 32 formula units, as a (111) film at -2% strain: the host changes", "ZrO2 with 4 X on cation sites and 2 anion vacancies, in a cell of 32 formula units, as a (111) film at -2% strain: the element X changes", "ZrO2 with 4 Ga on cation sites and 2 anion vacancies, in a cell of 32 formula units, as a (111) film: the strain changes"], "method": "Plane-wave PAW DFT in our DFT code, with static nuclei, in a neutral periodic cell of 32 formula units, Zr28Ga4O62. Structures were searched with the learned potential PET-MAD, which also proposed the steps, and relaxed on r²SCAN+rVV10's forces at the k-point (¼, ¼, ¼). Values in r²SCAN, PBEsol and LDA are each relaxed again in that functional, on its own lattice, and HSE06's are single points on the r²SCAN+rVV10 structures. Energies, gaps and charges are taken on four k-points that include Γ, after a search for lower electronic states, which also tries spin in the main method, and in the others if the gap is narrow. A gap is between the last filled and the first empty level there, a defect's included. The smooth cutoff is centred at 570 eV, or 510 eV in HSE06. The film is a bulk cell with no surfaces, whose plane is held at this strain from the same composition's stress-free polar phase (positive is tensile). It can stretch and shear out of that plane. The polar phase's long axis is a, its polar and spacer layers alternate along b, and its polar axis is c. Space groups are those of the pure oxides. Each phase was tested for a plateau by relaxing its atoms further, towards 0.001 eV/Å, and then its cell if they moved, and any fall of over 0.5 meV per formula unit was kept. The cations are in one fixed quasi-random arrangement. Coordinations are Hoppe's effective ones, with their weighted bond lengths. PET-MAD tried each compensating vacancy or guest anion on each site in turn, separately in each stress-free phase. With several such vacancies that reaches only a few of their arrangements, so a phase's lowest one may lie several to tens of meV per formula unit under the one that is given. The search for the tetragonal phase leans against forms in which Hf and Zr lose their eighth bond, and of two searches for a sevenfold phase, one that keeps it whole is preferred to one that half collapses. Each rival phase is clamped to the same plane, in the lowest of the orientations that fit it best. The polar phase has the film's named orientation, and is listed again in its own lowest one, which is the fair match for its rivals. Lattices are in the first one's axes. The orientations that are tried follow the pure phase's shape and symmetry, so with dopants or vacancies an untried one can lie lower. The other methods keep the main one's orientations, which needn't be their lowest, as the functionals differ in how far they favour a denser one. A phase that wasn't found may last in an orientation that fits less well. Two cells' levels are lined up by the mean electrostatic potential at their O atoms. There is no vibrational, surface or interface energy.", "known_errors": ["The checks against measurements give mean differences, for r²SCAN+rVV10 unless another method is named. Our marks were set beforehand. A value's is in brackets, and changes between compositions or stresses have to be within 50% of their size, with 80% going the right way.", "The polar phase's lattice constants, against measured ones of HfO2 with Ce, Y or Zr and of ZrO2: 0.6% off on 16 values (mark 1%). This met our marks.", "The HSE06 gap, against a film of Hf0.5Zr0.5O2: 6% too high on 1 value (mark 10%). This met our marks.", "The tetragonal phase's energy over the monoclinic's at 0 K, against the heats of that change in hot HfO2 and ZrO2: 28% too high on 2 values (mark 30%); the change is 98% off. This missed our marks.", "Whether the dopants with which one lab found a high remanent polarisation (Y, La, Sr, Ba, Nd, Sm and Er) favour polar over monoclinic HfO2, at 6.25%, more than those with a low one (Al, Ga, In, Mg, Co and Ni): 42 of 42 pairs go the right way. This met our marks. The order within either group wasn't tested.", "Which way HfO2's phases move with more Y, Sr, Ba, Mg or Ce, against experiment: 5 of 6 go the right way. This met our marks. The wrong one is Mg's.", "Other dopants weren't checked, nor the effects of vacancies or strain.", "VASP's r²SCAN+rVV10 differs by 6% on 23 energies (of 36 meV per formula unit on average).", "In undoped crystals, on 33 energies (of 47 meV per formula unit on average), the differences from the RPA are 6% for r²SCAN+rVV10, 33% for r²SCAN, 13% for PBEsol, 35% for LDA and 50% for HSE06.", "A doped cell's stress-free phases are searched twice, the second time harder. So a lower form may remain.", "Another quasi-random arrangement of the dopants changed 84 energies between phases by 24% on average, and 28 meV per formula unit at most."], "doubts": ["Some of these results are doubtful; see the notes after them."], "energy_over_the_monoclinic_phase_meV_per_formula_unit": {"antipolar orthorhombic (Pbca)": {"r²SCAN+rVV10": 4.5, "r²SCAN": 27.3, "PBEsol": 14.9, "HSE06": 44.3, "methods_agree_on_the_sign": "yes among these, but there is no value in LDA"}, "tetragonal (P4₂/nmc)": {"r²SCAN+rVV10": -62.4, "r²SCAN": -41.6, "PBEsol": -50.2, "HSE06": -29.5, "methods_agree_on_the_sign": "yes among these, but there is no value in LDA"}}, "lowest_of_these": {"r²SCAN+rVV10": "tetragonal", "r²SCAN": "tetragonal", "PBEsol": "tetragonal", "HSE06": "tetragonal"}, "phases": {"polar orthorhombic (Pca2₁)": {"search": "PET-MAD relaxed 1 start, of which 0 kept this phase, and r²SCAN+rVV10 refined 1.", "not_found": "In r²SCAN+rVV10 it relaxed to a structure nearer to the tetragonal phase. It ended 0.31 Å rms from the pure tetragonal phase, with 3 atoms over 0.7 Å from its sites, and 18% of the way to the polar phase. That end lies at -32.2 meV per formula unit from the monoclinic phase."}, "monoclinic (P2₁/c)": {"search": "PET-MAD relaxed 17 starts, of which 17 kept this phase, and r²SCAN+rVV10 refined 1.", "r²SCAN+rVV10": {"a_b_c_A": [5.057, 5.354, 5.14], "angles_deg": [83.8, 89.3, 86.6], "volume_per_cation_site_A3": 34.53, "by_element": {"Ga": {"coordination": 4.7, "bond_A": 1.924, "bader_charge_e": 2.0}, "Zr": {"coordination": 6.2, "bond_A": 2.119, "bader_charge_e": 2.68}, "O": {"coordination": 3.1, "bond_A": 2.094, "bader_charge_e": -1.34}}, "mean_stress_in_the_plane_GPa": -2.4}, "r²SCAN": {"a_b_c_A": [5.069, 5.376, 5.153], "angles_deg": [83.7, 89.4, 86.6]}, "PBEsol": {"a_b_c_A": [5.049, 5.35, 5.135], "angles_deg": [83.8, 89.2, 86.5]}, "gap_eV": {"r²SCAN+rVV10": 4.12, "r²SCAN": 4.18, "PBEsol": 3.68, "HSE06": 5.24}, "lowest_sites_found": [{"what": "anion vacancy", "bonded_sites": ["Ga", "Ga", "Zr", "Zr"], "nearest_dopant_A": 2.2, "nearest_vacancy_A": 2.9}, {"what": "anion vacancy", "bonded_sites": ["Ga", "Zr", "Zr"], "nearest_dopant_A": 2.2, "nearest_vacancy_A": 2.9}]}, "antipolar orthorhombic (Pbca)": {"search": "PET-MAD relaxed 22 starts, of which 22 kept this phase, and r²SCAN+rVV10 refined 4.", "r²SCAN+rVV10": {"a_b_c_A": [5.202, 5.04, 4.994], "angles_deg": [88.7, 89.3, 88.4], "volume_per_cation_site_A3": 32.71, "by_element": {"Ga": {"coordination": 5.3, "bond_A": 1.986, "bader_charge_e": 2.01}, "Zr": {"coordination": 6.6, "bond_A": 2.129, "bader_charge_e": 2.68}, "O": {"coordination": 3.3, "bond_A": 2.109, "bader_charge_e": -1.34}}, "mean_stress_in_the_plane_GPa": -4.2}, "r²SCAN": {"a_b_c_A": [5.217, 5.055, 5.009], "angles_deg": [88.6, 89.3, 88.4]}, "PBEsol": {"a_b_c_A": [5.19, 5.039, 4.99], "angles_deg": [88.6, 89.2, 88.4]}, "LDA": {"a_b_c_A": [5.142, 5.002, 4.954], "angles_deg": [88.6, 89.1, 88.3]}, "gap_eV": {"r²SCAN+rVV10": 4.18, "r²SCAN": 4.2, "PBEsol": 3.67, "LDA": 3.69, "HSE06": 5.28}, "lowest_sites_found": [{"what": "anion vacancy", "bonded_sites": ["Ga", "Zr", "Zr"], "nearest_dopant_A": 2.1, "nearest_vacancy_A": 2.9}, {"what": "anion vacancy", "bonded_sites": ["Ga", "Ga", "Zr", "Zr"], "nearest_dopant_A": 2.2, "nearest_vacancy_A": 2.9}]}, "tetragonal (P4₂/nmc)": {"search": "PET-MAD relaxed 27 starts, of which 25 kept this phase, and r²SCAN+rVV10 refined 2.", "r²SCAN+rVV10": {"a_b_c_A": [5.15, 5.053, 5.091], "angles_deg": [87.5, 88.8, 88.9], "volume_per_cation_site_A3": 33.08, "by_element": {"Ga": {"coordination": 4.2, "bond_A": 1.885, "bader_charge_e": 1.97}, "Zr": {"coordination": 6.7, "bond_A": 2.142, "bader_charge_e": 2.69}, "O": {"coordination": 3.2, "bond_A": 2.105, "bader_charge_e": -1.34}}, "mean_stress_in_the_plane_GPa": -2.2, "rms_shift_from_the_pure_phase_A": 0.41, "share_of_Hf_and_Zr_with_eight_bonds_of_those_that_vacancies_allow": 0.33}, "r²SCAN": {"a_b_c_A": [5.167, 5.065, 5.103], "angles_deg": [87.5, 88.9, 88.9]}, "PBEsol": {"a_b_c_A": [5.138, 5.046, 5.084], "angles_deg": [87.5, 88.8, 88.9]}, "LDA": {"a_b_c_A": [5.09, 5.009, 5.044], "angles_deg": [87.5, 88.7, 88.8]}, "gap_eV": {"r²SCAN+rVV10": 4.23, "r²SCAN": 4.25, "PBEsol": 3.69, "LDA": 3.7, "HSE06": 5.36}, "lowest_sites_found": [{"what": "anion vacancy", "bonded_sites": ["Ga", "Ga", "Zr", "Zr"], "nearest_dopant_A": 2.1, "nearest_vacancy_A": 3.2}, {"what": "anion vacancy", "bonded_sites": ["Ga", "Zr", "Zr", "Zr"], "nearest_dopant_A": 2.0, "nearest_vacancy_A": 3.2}]}, "best-oriented polar": {"search": "PET-MAD relaxed 6 starts, of which 0 kept this phase, and r²SCAN+rVV10 refined 1.", "not_found": "In r²SCAN+rVV10 it relaxed to a structure nearer to the tetragonal phase. It ended 0.31 Å rms from the pure tetragonal phase, with 3 atoms over 0.7 Å from its sites, and 18% of the way to the polar phase. That end lies at -33.0 meV per formula unit from the monoclinic phase."}, "non-polar orthorhombic (Pbcn)": {"not_found": "It wasn't found without stress, so it wasn't tried as a film."}}, "r²SCAN+rVV10_structure_of_the_polar_start's_end": {"cell_A": [[10.457, 0.215, 0.213], [0.143, 10.099, 0.213], [0.143, 0.215, 10.164]], "fractional_positions": {"Ga": "0.9859 0.9916 0.9954; 0.2471 0.5121 0.2639; 0.5045 0.5035 0.5182; 0.5085 0.7087 0.7430", "Zr": "0.0076 0.0028 0.4875; 0.9940 0.2324 0.2307; 0.9846 0.2273 0.7387; 0.0034 0.4847 0.9922; 0.0017 0.4844 0.4918; 0.9964 0.7493 0.2428; 0.9972 0.7387 0.7459; 0.2606 0.0250 0.2653; 0.2458 0.0385 0.7811; 0.2664 0.2807 0.0373; 0.2545 0.2680 0.5214; 0.2609 0.5175 0.7751; 0.2502 0.7551 0.0193; 0.2309 0.7382 0.4919; 0.5084 0.0209 0.0412; 0.4985 0.0017 0.5185; 0.5078 0.2726 0.2796; 0.4959 0.2587 0.7617; 0.5103 0.5186 0.0121; 0.4948 0.7361 0.2764; 0.7427 0.9888 0.2717; 0.7312 0.9895 0.7739; 0.7497 0.2452 0.0002; 0.7487 0.2358 0.5066; 0.7599 0.4927 0.2512; 0.7570 0.4961 0.7523; 0.7647 0.7387 0.0036; 0.7643 0.7348 0.5077", "O": "0.1583 0.1343 0.1343; 0.1072 0.1397 0.3780; 0.1419 0.1195 0.6277; 0.0813 0.1021 0.8777; 0.1024 0.3766 0.1345; 0.1714 0.4047 0.3926; 0.0898 0.3615 0.6264; 0.1607 0.3802 0.8914; 0.1567 0.6314 0.1561; 0.0852 0.6491 0.4033; 0.1508 0.6198 0.6445; 0.1096 0.6353 0.8949; 0.0833 0.8659 0.0901; 0.1479 0.8836 0.3537; 0.0932 0.8636 0.6112; 0.2331 0.8583 0.8421; 0.4056 0.1559 0.1543; 0.3567 0.1280 0.4004; 0.3913 0.1202 0.6503; 0.3495 0.1300 0.9103; 0.3568 0.4061 0.1622; 0.4214 0.3730 0.4283; 0.3343 0.3613 0.6726; 0.4098 0.3841 0.9078; 0.4129 0.6634 0.1149; 0.3375 0.6298 0.3594; 0.4005 0.6229 0.6210; 0.3720 0.6410 0.8760; 0.3407 0.9097 0.1110; 0.3895 0.8657 0.4242; 0.6538 0.1272 0.1382; 0.6046 0.1235 0.3927; 0.6400 0.1191 0.6401; 0.5938 0.1377 0.8942; 0.6063 0.3841 0.1332; 0.6686 0.3594 0.3693; 0.5946 0.3816 0.6300; 0.6534 0.3818 0.8801; 0.6520 0.6362 0.1425; 0.5990 0.6099 0.3947; 0.6526 0.6318 0.6402; 0.6174 0.6393 0.8844; 0.5722 0.9040 0.1976; 0.6492 0.8785 0.4308; 0.5281 0.8841 0.6934; 0.6485 0.8944 0.9374; 0.9017 0.1064 0.1103; 0.8548 0.1231 0.3668; 0.8915 0.1083 0.6156; 0.8332 0.1279 0.8594; 0.8543 0.3634 0.1200; 0.9151 0.3700 0.3651; 0.8436 0.3630 0.6226; 0.9070 0.3664 0.8703; 0.9070 0.6142 0.1214; 0.8518 0.6182 0.3701; 0.9051 0.6128 0.6248; 0.8627 0.6162 0.8722; 0.8282 0.8511 0.1549; 0.8990 0.8704 0.3912; 0.8230 0.8501 0.6591; 0.9074 0.8711 0.8893"}}, "notes_on_the_results": {"doubts": ["The cell that is listed as the monoclinic phase is strongly distorted, and lies 30% of the way to the tetragonal phase.", "In LDA, the monoclinic phase relaxed to a structure nearer to the tetragonal phase. It ended 0.27 Å rms from the pure tetragonal phase, with 2 atoms over 0.7 Å from its sites, and 16% of the way to the polar phase.", "The cell that is listed as tetragonal is so only on average. It has distorted with the cell's own period, and only 33% of the Hf and Zr that could have eight bonds keep them. An undistorted tetragonal phase would lie higher."]}, "run_times": ["one phase's search with PET-MAD, and its r²SCAN+rVV10 relaxations in our DFT code, 5 runs (94 atoms): 1,206 to 2,253 s each on 4 vCPUs (AMD EPYC).", "one phase's search with PET-MAD, and its r²SCAN+rVV10 relaxations in our DFT code, 5 runs (94 atoms): 1,800 to 3,860 s each on 8 vCPUs (AMD EPYC).", "tighter r²SCAN+rVV10 relaxations of the phases in our DFT code, 4 runs (94 atoms): 41 to 72 s each on 8 vCPUs (AMD EPYC, AMD EPYC 9755).", "one phase's r²SCAN+rVV10 relaxations in our DFT code as a clamped film, with starts and steps from PET-MAD, 5 runs (94 atoms): 178 to 409 s each on 8 vCPUs (AMD EPYC, AMD EPYC 9755, Intel Xeon).", "r²SCAN+rVV10 single points in our DFT code, with a search for lower electronic states and Bader charges (94 atoms): 736 s on 8 vCPUs (AMD EPYC 9755).", "the phases, bands and saddle relaxed again in r²SCAN, in our DFT code, with steps from PET-MAD (94 atoms): 228 s on 8 vCPUs (AMD EPYC 9755).", "tighter r²SCAN relaxations of the phases in our DFT code (94 atoms): 178 s on 8 vCPUs (AMD EPYC 9755).", "r²SCAN single points in our DFT code, with a search for lower electronic states (94 atoms): 219 s on 8 vCPUs (AMD EPYC 9755).", "the phases, bands and saddle relaxed again in PBEsol, in our DFT code, with steps from PET-MAD (94 atoms): 130 s on 8 vCPUs (AMD EPYC 9755).", "tighter PBEsol relaxations of the phases in our DFT code (94 atoms): 89 s on 8 vCPUs (AMD EPYC 9755).", "PBEsol single points in our DFT code, with a search for lower electronic states (94 atoms): 53 s on 8 vCPUs (AMD EPYC 9755).", "the phases, bands and saddle relaxed again in LDA, in our DFT code, with steps from PET-MAD (94 atoms): 235 s on 8 vCPUs (AMD EPYC 9755).", "tighter LDA relaxations of the phases in our DFT code (94 atoms): 63 s on 8 vCPUs (AMD EPYC 9755).", "LDA single points in our DFT code, with a search for lower electronic states (94 atoms): 62 s on 8 vCPUs (AMD EPYC 9755).", "HSE06 single points in our DFT code, with a search for lower electronic states (94 atoms): 24 s on one H100."]}